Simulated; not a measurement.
{"formula": "AcRhH6", "space_group": "R-3m", "property": "band gap", "method": {"name": "HSE06, without phonons or spin–orbit coupling, but for the values that name the coupling", "program": "dft", "known_error": "In our tests on 13 compounds of Ru, Rh or Os without moments, to which it gave under 2.3 eV, HSE06's gap was always wider than the measured one, by 0.35 eV on average."}, "notes": ["If this gap lies between the filled and the empty d levels of Rh, excitations within that shell can absorb light far below it.", "The change that spin–orbit coupling makes to the gap is from HSE06 made self-consistent with it.", "Coordinates of k are in the reciprocal axes of the conventional cell."], "values": {"band_gap_eV": 3.19, "gap_type": "indirect", "valence_top_at": "Γ", "conduction_bottom_at": "zone-boundary point k = (0, 0.5, 1)", "least_direct_gap_eV": 3.39, "least_direct_gap_at": "zone-boundary point k = (0, 0.5, 1)", "band_gap_with_spin_orbit_eV": 3.11, "least_direct_gap_with_spin_orbit_eV": 3.34}, "structure": {"cell": {"a": 4.805, "c": 12.141}, "sites": [["Ac", "3a", 0, 0, 0], ["Rh", "3b", 0, 0, 0.5], ["H", "18h", 0.1678, 0.8322, 0.2403]], "relaxed_in": "r²SCAN", "starting_structure": "a calculated one from the Alexandria database"}, "ground_state": {"method": "r²SCAN", "program": "dft", "energy_above_hull_meV_per_atom": 0, "band_gap_eV": 2.69, "band_gap_with_spin_orbit_eV": 2.62, "magnetic_order": "none"}, "run_times": {"this_property": ["HSE06 single point with band energies, 2 runs (8 atoms): 9 s (50 k-points, bands at 1 k-point) and 12 s (5×5×5 k-mesh, bands at 2 k-points) on 16 vCPUs (AMD EPYC).", "HSE06+SOC single point with band energies (8 atoms, 50 k-points, bands at 1 k-point): 1.9 min on 16 vCPUs (AMD EPYC).", "Together these used 37 vCPU-minutes."]}}